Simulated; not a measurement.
{"formula": "CsPuCl5", "space_group": "Immm", "property": "relaxed structure and formation energy", "method": {"name": "r²SCAN+U (U = 1 eV on Pu)", "program": "dft", "known_error": "On 18 oxides and halides of Np and Pu in our tests, each left out of the fit of its elements' energies, it missed measured formation enthalpies by 0.04 eV per atom on average, but, partly against estimated enthalpies, it put some halides 0.05 to 0.27 too low."}, "notes": ["A learned potential took the relaxation's first steps, and DFT finished it. No distortion of lower symmetry was looked for, except any that an order of spins or orbitals brings, so the crystal may be unstable against one.", "The values with spin–orbit coupling rest on a further run, with no atom moved and the spins started along c. All the others leave it out.", "The hull is built from a list of measured and predicted phases of these elements, in the same method. Most of those were relaxed by a learned potential and then loosely by DFT, which in a few left the potential's cell as it was.", "The energies of the metals with a U, and of O₂, F₂ and Cl₂, each have a shift that is fitted to measured formation enthalpies.", "The density takes Pu's mass number as 244.", "A label such as Cl1 counts that element's sites, in the structure's order.", "The formation energy is relative to bcc Cs, Pu's fitted energy and Cl₂'s fitted energy.", "Our list of phases has no other structure of this formula, so none was compared.", "The moments on plutonium are the spins alone, without the orbital moment, which opposes the spin and is usually as large or larger. The real moments on plutonium, and their order, may be quite different, or they may vanish.", "Plutonium has no stable isotope, so this crystal is radioactive.", "The formation energy isn't corrected for spin–orbit coupling.", "In our tests on NpO₂ and PuO₂, the gap in r²SCAN+U was 0.9 to 1.4 eV too narrow (against the measured gaps in McCleskey et al., J. Appl. Phys. 113, 013515, 2013).", "With spin–orbit coupling a gap in r²SCAN+U is usually too narrow, so it needn't be nearer the real one than the gap without.", "r²SCAN+U can choose the wrong magnetic order, or give one to a crystal that really has none."], "caution": "Some of these results are doubtful; see the notes after them.", "values": {"formation_energy_eV_per_atom": -2.134, "energy_above_hull_meV_per_atom": 41, "band_gap_eV": 1.5, "gap_is_direct": false, "least_direct_gap_eV": 1.57, "density_g_per_cm3": 3.8, "volume_Å3_per_atom": 34.61, "magnetic_order": "ferromagnetic", "kind_of_order_is_decided_in_this_method": false, "net_moment_μB_per_formula_unit": 4.0, "band_gap_with_spin_orbit_eV": 1.33, "dimensions_of_bonding": 3, "is_polar": false, "nearest_neighbours_Å": {"Pu–Cl": 2.55, "Cs–Cl": 3.77}, "neighbours": {"Cs": "14 Cl (8 at 3.77, 2 at 3.82 and 4 at 4.48 Å)", "Pu": "6 Cl (4 at 2.55 and 2 at 2.74 Å) [PuCl₆ octahedron, angles 85 to 95°]", "Cl1": "2 Pu at 2.74 Å (180° apart) and 2 Cs at 3.82 Å", "Cl2": "1 Pu at 2.55 Å and 3 Cs (2 at 3.77 and 1 at 4.48 Å)"}, "lowest_mixture_of_other_formulas": [{"formula": "Cs2PuCl6", "space_group": "P-3m1", "share_of_atoms": 0.643, "formation_energy_eV_per_atom": -2.257, "structure_is_from": "the Materials Project"}, {"formula": "PuCl4", "space_group": "I4_1/a", "share_of_atoms": 0.357, "formation_energy_eV_per_atom": -2.027, "structure_is_by_analogy": true}], "energy_above_that_mixture_meV_per_atom": 41}, "structure": {"cell": {"a": 5.483, "b": 7.64, "c": 11.568}, "sites": [["Cs", "2a", 0, 0, 0], ["Pu", "2c", 0.5, 0.5, 0], ["Cl", "2d", 0.5, 0, 0.5], ["Cl", "8l", 0, 0.247, 0.3513]], "relaxed_in": "r²SCAN+U (U = 1 eV on Pu)", "before_relaxation": {"source": "a calculated one from the Alexandria database", "space_group": "C2/c", "cell": {"a": 12.691, "b": 8.767, "c": 10.777, "beta": 113.65}, "sites": [["Cs", "4e", 0, 0.472, 0.25], ["Pu", "4a", 0, 0, 0], ["Cl", "4e", 0, 0.0496, 0.25], ["Cl", "8f", 0.0944, 0.2643, 0.0196], ["Cl", "8f", 0.1956, 0.1273, 0.6094]]}}, "notes_on_the_results": {"notes": ["The lowest orders that were compared lie within 1 meV per magnetic atom of each other, so in this method the crystal would order only below about 10 K, if at all, unless other pairs of spins couple more strongly.", "The crystal's relaxation moved far from the starting structure.", "The crystal's relaxation began in space group C2/c with 14 atoms in the primitive cell, and ended within 0.03 Å of the higher symmetry of space group Immm.", "Through its 6 Cl, Pu shares corners with 2 Pu (Pu–Cl–Pu 180°). That count leaves out Cs.", "The strongest bonds, judged by their lengths, form a three-dimensional network, which would be layers without the Cs–Cl bonds of 4.48 Å or more.", "The magnetic order is undecided, since the lowest states are too close to rank with confidence.", "Occupations of the f shells' natural orbitals, out of 1 for each spin, with U = 1 eV on Pu: Pu, majority 0.99 × 4, 0.26, 0.17, 0.03 and minority 0.15, 0.12, 0.07, 0.05, 0.04, 0.03, 0.00. These 5f orbitals are found without spin–orbit coupling, which would mix them, so the real states are combinations of them.", "The electrons with a U may settle in several states, and this is the lowest that a search found in this cell.", "The band gap is indirect, from the zone-boundary point k = (0, 0, 1) to the zone-boundary point k = (0.5, 0, 0.5). Both edges of the gap belong to the majority spin. The least direct gap within one spin lies at a point near k = (0.31, 0, 0.92). Here k is in the reciprocal axes of the conventional cell."]}, "run_times": {"relaxation_and_ground_state": ["The learned potential PET-OMat, first guess at the structure, which DFT may not use (14 atoms): 7 s on 4 vCPUs (AMD EPYC).", "r²SCAN+U single point, 11 runs (spin-polarised): from 51 s (14 atoms, 15 k-points, light settings) to 4.7 min (14 atoms, 36 k-points, light settings) on 4 vCPUs (Intel Xeon), summing to 26 min.", "r²SCAN+U single point, 12 runs (spin-polarised, light settings): from 43 s (28 atoms, 30 k-points) to 4.4 min (28 atoms, 18 k-points) on 16 vCPUs, summing to 20 min.", "r²SCAN+U search for the lowest filling of the orbitals, 2 runs (14 atoms, 9 k-points, spin-polarised, light settings): 1.7 to 3.6 min each on 4 vCPUs (Intel Xeon).", "r²SCAN+U relaxation, 8 runs (spin-polarised): from 1.7 min (14 atoms, 18 k-points, 2 steps) to 23 min (28 atoms, 9 k-points, 16 steps) on 16 vCPUs (Intel Xeon), summing to 68 min.", "r²SCAN+U single point with band energies, 2 runs (7 atoms, 150 k-points, spin-polarised): 30 s (bands at 74 k-points) and 33 s (bands at 59 k-points) on 16 vCPUs (Intel Xeon).", "r²SCAN+U single point with band energies (7 atoms, 24 k-points, bands at 14 k-points, spin-polarised): 54 s on 4 vCPUs (Intel Xeon).", "r²SCAN+U+SOC single point with band energies, 2 runs (7 atoms, 24 k-points): 38 s (bands at 14 k-points) and 5.1 min (with a search for the band edges over many further k-points) on 16 vCPUs (Intel Xeon).", "Together these used 27 vCPU-hours."]}}